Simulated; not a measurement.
{"formula": "Sr2Ca", "space_group": "I4/mmm", "property": "a calculation that gave no result", "of": {"calculation": "the spins' linear response", "settings": {"transition": "Curie", "functional": "r2SCAN"}}, "method": {"name": "the spins' linear response, for the crystal as relaxed in r²SCAN", "program": "dft"}, "caution": "The crystal's structure or ground state is in some doubt; see the notes after the results.", "structure": {"cell": {"a": 4.223, "c": 17.523}, "sites": [["Sr", "4e", 0, 0, 0.3393], ["Ca", "2a", 0, 0, 0]], "relaxed_in": "r²SCAN", "starting_structure": "a calculated one from the Alexandria database"}, "ground_state": {"method": "r²SCAN", "program": "dft", "energy_above_hull_meV_per_atom": 26, "magnetic_order": "ferromagnetic", "kind_of_order_is_decided_in_this_method": false}, "notes_on_the_results": {"notes": ["The calculation in r²SCAN gave no ordering temperature. The response couldn't be completed, as happens where a moment dies on the finer mesh or the state is unstable, so there are no values.", "The remaining notes are on the crystal's structure and ground state.", "The crystal lies 26 meV per atom above another structure of this formula, one from our own calculations in space group P-3m1.", "The magnetic order is undecided, since no order with opposed spins was tried. DFT often gives a metal weak moments that the real one lacks, so this one's may not be real."]}, "run_times": {"this_calculation": ["r²SCAN single point (3 atoms, 100 k-points, spin-polarised, light settings): 7 s on 4 vCPUs (AMD EPYC).", "r²SCAN single point with exchange couplings, stopped by an error (3 atoms, 576 k-points, spin-polarised): 64 s on 16 vCPUs (AMD EPYC).", "Together these used 18 vCPU-minutes."]}}